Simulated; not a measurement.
{"series": "the step the O vacancy + H₂ → 2 H on its cations, at the O vacancy of amorphous Al₂O₃ in a stack of amorphous Al₂O₃ on monolayer MoS₂, by its depth at interface 1, monolayer MoS₂ under amorphous Al₂O₃", "what_changes": "its depth, and with it the local bonds and strain, which differ from site to site", "about": "These values are gathered from the members' own records, and the series may have further members that aren't given here. A pair of members is compared in the methods that have both. The methods disagree on it if two put it in opposite orders, each by more than any stated margin, and it's otherwise too close to tell if one is within that margin. Signs are counted likewise. A percentage is null where the mean size is within the margin. Agreement between methods doesn't show that they're right.", "quantities": [{"quantity": "the barrier from the start, in eV", "methods_and_checks": ["Plane-wave PAW DFT, with waves that fade out about a cutoff of 510 eV and end at 561, the one k-point (¼, ¼, ¼) and 0.01 eV of Gaussian smearing. A learned potential proposed each route, and r²SCAN and HSE06 each relaxed its ends and its elastic band, unless a member's note says otherwise. The other hybrids are single points on HSE06's path, and the other functionals on r²SCAN's. Each member has its own lowest route, so the partner atoms can differ, as well as what the series changes. A route has a start and an end. Each is this route's own local minimum, with the reactants or the products side by side, and their lowest form can lie well under it. A site alone was relaxed once from the clean stack's structure, with no search for lower forms. In this stack r²SCAN has rVV10 and HSE06 has D3(BJ), and the others have no dispersion. Against 10 measured activation energies of H₂'s reaction with dangling bonds and of the H's loss, with zero-point terms, HSE06 was 0.35 eV off on average (16% of their size). That missed our marks, but beat predicting no change between like cases. The others' mean misses were: HISS 0.36 eV (17%), r²SCAN 0.39 eV (18%). At the Si and Ge of a channel, its barriers counted from H₂ in the gas were on average 0.33 eV too low (21%), and its energies to free an H atom 0.48 eV too high (18%). Some of the measured barriers count from H₂ dissolved in the oxide, which could move that first error by 0.1 eV (6%) either way. Those are all in Si, SiGe, SiC or SiO₂, and no other material's, passivant's or step's energy was checked. On amorphous Al₂O₃ on monolayer MoS₂: The disorder of so small a cell leaves a built-in field of about 0.4 V/nm in the film, in HSE06, which shifts its levels with depth."], "members": [{"member": "at a depth of 2.1 Å (O167, which was bonded to three Al)", "note": "In HSE06 and r²SCAN an atom over 5 Å away moves by over 0.4 Å between the ends, so the energies may include a change in the stack itself. The two paths differ in whether Al80–O190, Al52–O163 and Al73–O190 change, so some of the functionals' spread may come from that.", "HSE06": 0.55, "HISS": 0.64, "r²SCAN": 0.4, "RPBE": 0.6}, {"member": "at a depth of 6.2 Å (O147, which was bonded to three Al)", "note": "In HSE06 and r²SCAN an atom over 5 Å away moves by over 0.4 Å between the ends, so the energies may include a change in the stack itself. In HSE06 the path from the start has to climb at least 0.99 eV out of a well past the top, which is more than its barrier. So no rate is given that way. In HSE06 the path passes a well of at least 0.99 eV, so it is more than one step, and only one of its tops was climbed. In r²SCAN the start's H₂ is stretched, so it is bound to the site and not free. In r²SCAN the path from the start has to climb at least 0.87 eV out of a well past the top, which is more than its barrier. So no rate is given that way. In r²SCAN the path passes a well of at least 0.87 eV, so it is more than one step, and only one of its tops was climbed.", "HSE06": 0.16, "HISS": 0.19, "r²SCAN": 0.09, "RPBE": 0.13}], "agreement": {"margin": 0.05, "all methods": {"on_each_member's_sign": {"agree": 2, "disagree": 0}, "on_each_pair's_order": {"agree": 1, "disagree": 0}}, "HISS against HSE06": {"on_each_member's_sign": {"agree": 2, "disagree": 0}, "on_each_pair's_order": {"agree": 1, "disagree": 0}, "mean_difference": 0.06, "mean_absolute_difference_as_percent_of_the_mean_size": 16.9, "mean_absolute_difference_in_changes_between_members_as_percent_of_their_mean_size": 15.4}, "r²SCAN against HSE06": {"on_each_member's_sign": {"agree": 2, "disagree": 0}, "on_each_pair's_order": {"agree": 1, "disagree": 0}, "mean_difference": -0.11, "mean_absolute_difference_as_percent_of_the_mean_size": 31.0, "mean_absolute_difference_in_changes_between_members_as_percent_of_their_mean_size": 20.5}, "RPBE against HSE06": {"on_each_member's_sign": {"agree": 2, "disagree": 0}, "on_each_pair's_order": {"agree": 1, "disagree": 0}, "mean_difference": 0.01, "mean_absolute_difference_as_percent_of_the_mean_size": 11.3, "mean_absolute_difference_in_changes_between_members_as_percent_of_their_mean_size": 20.5}}}, {"quantity": "the reverse barrier, in eV", "methods_and_checks": ["Plane-wave PAW DFT, with waves that fade out about a cutoff of 510 eV and end at 561, the one k-point (¼, ¼, ¼) and 0.01 eV of Gaussian smearing. A learned potential proposed each route, and r²SCAN and HSE06 each relaxed its ends and its elastic band, unless a member's note says otherwise. The other hybrids are single points on HSE06's path, and the other functionals on r²SCAN's. Each member has its own lowest route, so the partner atoms can differ, as well as what the series changes. A route has a start and an end. Each is this route's own local minimum, with the reactants or the products side by side, and their lowest form can lie well under it. A site alone was relaxed once from the clean stack's structure, with no search for lower forms. In this stack r²SCAN has rVV10 and HSE06 has D3(BJ), and the others have no dispersion. Against 10 measured activation energies of H₂'s reaction with dangling bonds and of the H's loss, with zero-point terms, HSE06 was 0.35 eV off on average (16% of their size). That missed our marks, but beat predicting no change between like cases. The others' mean misses were: HISS 0.36 eV (17%), r²SCAN 0.39 eV (18%). At the Si and Ge of a channel, its barriers counted from H₂ in the gas were on average 0.33 eV too low (21%), and its energies to free an H atom 0.48 eV too high (18%). Some of the measured barriers count from H₂ dissolved in the oxide, which could move that first error by 0.1 eV (6%) either way. Those are all in Si, SiGe, SiC or SiO₂, and no other material's, passivant's or step's energy was checked. On amorphous Al₂O₃ on monolayer MoS₂: The disorder of so small a cell leaves a built-in field of about 0.4 V/nm in the film, in HSE06, which shifts its levels with depth."], "members": [{"member": "at a depth of 2.1 Å (O167, which was bonded to three Al)", "note": "In HSE06 and r²SCAN an atom over 5 Å away moves by over 0.4 Å between the ends, so the energies may include a change in the stack itself. The two paths differ in whether Al80–O190, Al52–O163 and Al73–O190 change, so some of the functionals' spread may come from that.", "HSE06": 1.53, "HISS": 1.76, "r²SCAN": 1.39, "RPBE": 1.28}, {"member": "at a depth of 6.2 Å (O147, which was bonded to three Al)", "note": "In HSE06 and r²SCAN an atom over 5 Å away moves by over 0.4 Å between the ends, so the energies may include a change in the stack itself. In HSE06 the path from the start has to climb at least 0.99 eV out of a well past the top, which is more than its barrier. So no rate is given that way. In HSE06 the path passes a well of at least 0.99 eV, so it is more than one step, and only one of its tops was climbed. In r²SCAN the start's H₂ is stretched, so it is bound to the site and not free. In r²SCAN the path from the start has to climb at least 0.87 eV out of a well past the top, which is more than its barrier. So no rate is given that way. In r²SCAN the path passes a well of at least 0.87 eV, so it is more than one step, and only one of its tops was climbed.", "HSE06": 2.92, "HISS": 3.2, "r²SCAN": 2.9, "RPBE": 2.63}], "agreement": {"margin": 0.05, "all methods": {"on_each_member's_sign": {"agree": 2, "disagree": 0}, "on_each_pair's_order": {"agree": 1, "disagree": 0}}, "HISS against HSE06": {"on_each_member's_sign": {"agree": 2, "disagree": 0}, "on_each_pair's_order": {"agree": 1, "disagree": 0}, "mean_difference": 0.255, "mean_absolute_difference_as_percent_of_the_mean_size": 11.5, "mean_absolute_difference_in_changes_between_members_as_percent_of_their_mean_size": 3.6}, "r²SCAN against HSE06": {"on_each_member's_sign": {"agree": 2, "disagree": 0}, "on_each_pair's_order": {"agree": 1, "disagree": 0}, "mean_difference": -0.08, "mean_absolute_difference_as_percent_of_the_mean_size": 3.6, "mean_absolute_difference_in_changes_between_members_as_percent_of_their_mean_size": 8.6}, "RPBE against HSE06": {"on_each_member's_sign": {"agree": 2, "disagree": 0}, "on_each_pair's_order": {"agree": 1, "disagree": 0}, "mean_difference": -0.27, "mean_absolute_difference_as_percent_of_the_mean_size": 12.1, "mean_absolute_difference_in_changes_between_members_as_percent_of_their_mean_size": 2.9}}}, {"quantity": "the reaction energy, in eV", "methods_and_checks": ["Plane-wave PAW DFT, with waves that fade out about a cutoff of 510 eV and end at 561, the one k-point (¼, ¼, ¼) and 0.01 eV of Gaussian smearing. A learned potential proposed each route, and r²SCAN and HSE06 each relaxed its ends and its elastic band, unless a member's note says otherwise. The other hybrids are single points on HSE06's path, and the other functionals on r²SCAN's. Each member has its own lowest route, so the partner atoms can differ, as well as what the series changes. A route has a start and an end. Each is this route's own local minimum, with the reactants or the products side by side, and their lowest form can lie well under it. A site alone was relaxed once from the clean stack's structure, with no search for lower forms. In this stack r²SCAN has rVV10 and HSE06 has D3(BJ), and the others have no dispersion. Against 10 measured activation energies of H₂'s reaction with dangling bonds and of the H's loss, with zero-point terms, HSE06 was 0.35 eV off on average (16% of their size). That missed our marks, but beat predicting no change between like cases. The others' mean misses were: HISS 0.36 eV (17%), r²SCAN 0.39 eV (18%). At the Si and Ge of a channel, its barriers counted from H₂ in the gas were on average 0.33 eV too low (21%), and its energies to free an H atom 0.48 eV too high (18%). Some of the measured barriers count from H₂ dissolved in the oxide, which could move that first error by 0.1 eV (6%) either way. Those are all in Si, SiGe, SiC or SiO₂, and no other material's, passivant's or step's energy was checked. On amorphous Al₂O₃ on monolayer MoS₂: The disorder of so small a cell leaves a built-in field of about 0.4 V/nm in the film, in HSE06, which shifts its levels with depth."], "members": [{"member": "at a depth of 2.1 Å (O167, which was bonded to three Al)", "note": "In HSE06 and r²SCAN an atom over 5 Å away moves by over 0.4 Å between the ends, so the energies may include a change in the stack itself. The two paths differ in whether Al80–O190, Al52–O163 and Al73–O190 change, so some of the functionals' spread may come from that.", "HSE06": -0.98, "HISS": -1.12, "r²SCAN": -1.0, "RPBE": -0.68}, {"member": "at a depth of 6.2 Å (O147, which was bonded to three Al)", "note": "In HSE06 and r²SCAN an atom over 5 Å away moves by over 0.4 Å between the ends, so the energies may include a change in the stack itself. In HSE06 the path from the start has to climb at least 0.99 eV out of a well past the top, which is more than its barrier. So no rate is given that way. In HSE06 the path passes a well of at least 0.99 eV, so it is more than one step, and only one of its tops was climbed. In r²SCAN the start's H₂ is stretched, so it is bound to the site and not free. In r²SCAN the path from the start has to climb at least 0.87 eV out of a well past the top, which is more than its barrier. So no rate is given that way. In r²SCAN the path passes a well of at least 0.87 eV, so it is more than one step, and only one of its tops was climbed.", "HSE06": -2.76, "HISS": -3.02, "r²SCAN": -2.8, "RPBE": -2.5}], "agreement": {"margin": 0.05, "all methods": {"on_each_member's_sign": {"agree": 2, "disagree": 0}, "on_each_pair's_order": {"agree": 1, "disagree": 0}}, "HISS against HSE06": {"on_each_member's_sign": {"agree": 2, "disagree": 0}, "on_each_pair's_order": {"agree": 1, "disagree": 0}, "mean_difference": -0.2, "mean_absolute_difference_as_percent_of_the_mean_size": 10.7, "mean_absolute_difference_in_changes_between_members_as_percent_of_their_mean_size": 6.7}, "r²SCAN against HSE06": {"on_each_member's_sign": {"agree": 2, "disagree": 0}, "on_each_pair's_order": {"agree": 1, "disagree": 0}, "mean_difference": -0.03, "mean_absolute_difference_as_percent_of_the_mean_size": 1.6, "mean_absolute_difference_in_changes_between_members_as_percent_of_their_mean_size": 1.1}, "RPBE against HSE06": {"on_each_member's_sign": {"agree": 2, "disagree": 0}, "on_each_pair's_order": {"agree": 1, "disagree": 0}, "mean_difference": 0.28, "mean_absolute_difference_as_percent_of_the_mean_size": 15.0, "mean_absolute_difference_in_changes_between_members_as_percent_of_their_mean_size": 2.2}}}, {"quantity": "the top's height over the separated reactants, with the site neutral, any molecule in the gas and any carrier at the band edge of monolayer MoS₂, in eV", "methods_and_checks": ["Plane-wave PAW DFT, with waves that fade out about a cutoff of 510 eV and end at 561, the one k-point (¼, ¼, ¼) and 0.01 eV of Gaussian smearing. A learned potential proposed each route, and r²SCAN and HSE06 each relaxed its ends and its elastic band, unless a member's note says otherwise. The other hybrids are single points on HSE06's path, and the other functionals on r²SCAN's. Each member has its own lowest route, so the partner atoms can differ, as well as what the series changes. A route has a start and an end. Each is this route's own local minimum, with the reactants or the products side by side, and their lowest form can lie well under it. A site alone was relaxed once from the clean stack's structure, with no search for lower forms. In this stack r²SCAN has rVV10 and HSE06 has D3(BJ), and the others have no dispersion. Against 10 measured activation energies of H₂'s reaction with dangling bonds and of the H's loss, with zero-point terms, HSE06 was 0.35 eV off on average (16% of their size). That missed our marks, but beat predicting no change between like cases. The others' mean misses were: HISS 0.36 eV (17%), r²SCAN 0.39 eV (18%). At the Si and Ge of a channel, its barriers counted from H₂ in the gas were on average 0.33 eV too low (21%), and its energies to free an H atom 0.48 eV too high (18%). Some of the measured barriers count from H₂ dissolved in the oxide, which could move that first error by 0.1 eV (6%) either way. Those are all in Si, SiGe, SiC or SiO₂, and no other material's, passivant's or step's energy was checked. On amorphous Al₂O₃ on monolayer MoS₂: The disorder of so small a cell leaves a built-in field of about 0.4 V/nm in the film, in HSE06, which shifts its levels with depth."], "members": [{"member": "at a depth of 2.1 Å (O167, which was bonded to three Al)", "note": "In HSE06 and r²SCAN an atom over 5 Å away moves by over 0.4 Å between the ends, so the energies may include a change in the stack itself. The two paths differ in whether Al80–O190, Al52–O163 and Al73–O190 change, so some of the functionals' spread may come from that.", "HSE06": 0.8, "HISS": 1.03, "r²SCAN": 0.75, "RPBE": 1.31}, {"member": "at a depth of 6.2 Å (O147, which was bonded to three Al)", "note": "In HSE06 and r²SCAN an atom over 5 Å away moves by over 0.4 Å between the ends, so the energies may include a change in the stack itself. In HSE06 the path from the start has to climb at least 0.99 eV out of a well past the top, which is more than its barrier. So no rate is given that way. In HSE06 the path passes a well of at least 0.99 eV, so it is more than one step, and only one of its tops was climbed. In r²SCAN the start's H₂ is stretched, so it is bound to the site and not free. In r²SCAN the path from the start has to climb at least 0.87 eV out of a well past the top, which is more than its barrier. So no rate is given that way. In r²SCAN the path passes a well of at least 0.87 eV, so it is more than one step, and only one of its tops was climbed.", "HSE06": 0.75, "HISS": 0.98, "r²SCAN": 0.78, "RPBE": 1.31}], "agreement": {"margin": 0.05, "all methods": {"on_each_member's_sign": {"agree": 2, "disagree": 0}, "on_each_pair's_order": {"agree": 0, "disagree": 0, "too_close_to_tell": 1}}, "HISS against HSE06": {"on_each_member's_sign": {"agree": 2, "disagree": 0}, "on_each_pair's_order": {"agree": 0, "disagree": 0, "too_close_to_tell": 1}, "mean_difference": 0.23, "mean_absolute_difference_as_percent_of_the_mean_size": 29.7, "mean_absolute_difference_in_changes_between_members_as_percent_of_their_mean_size": 0.0}, "r²SCAN against HSE06": {"on_each_member's_sign": {"agree": 2, "disagree": 0}, "on_each_pair's_order": {"agree": 0, "disagree": 0, "too_close_to_tell": 1}, "mean_difference": -0.01, "mean_absolute_difference_as_percent_of_the_mean_size": 5.2, "mean_absolute_difference_in_changes_between_members_as_percent_of_their_mean_size": 160.0}, "RPBE against HSE06": {"on_each_member's_sign": {"agree": 2, "disagree": 0}, "on_each_pair's_order": {"agree": 0, "disagree": 0, "too_close_to_tell": 1}, "mean_difference": 0.535, "mean_absolute_difference_as_percent_of_the_mean_size": 69.0, "mean_absolute_difference_in_changes_between_members_as_percent_of_their_mean_size": 100.0}}}]}